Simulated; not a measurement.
{"formula": "DyBi2O4I", "space_group": "P4/mmm", "property": "effective masses", "method": {"name": "r²SCAN without spin–orbit coupling or phonons, as the bare bands' conductivity masses, averaged over each edge's carriers at 300 K", "program": "Our DFT code and BoltzTraP2 26.3.1", "known_error": "Without spin–orbit coupling, masses in compounds of Tl, Pb, Bi, Po or At can be far off, and in our tests on two lead chalcogenides were about four times the measured ones or more."}, "notes": ["A carrier's mass is the harmonic mean over directions.", "The distance to the next band is the least at one k-point, among the states within 0.1 eV of the edge.", "Spin–orbit coupling on its heavy atoms can change the masses markedly.", "Real 4f levels, which are left out, can lie within the gap, and then take the place of a band edge.", "Values are capped at 50 mₑ. A heavier mass is only rough, and the interpolation's noise can make it far too light.", "The remaining notes are on the crystal's structure and ground state.", "Dy is calculated as trivalent, with its 4f electrons held in the core, so their moment and levels are left out. Its PAW file is pslibrary's, regenerated with an added f projector that was set by agreement with VASP.", "The gap in r²SCAN is typically 20 to 30% too narrow, by our tests.", "With spin–orbit coupling a gap in r²SCAN is usually too narrow, so it needn't be nearer the real one than the gap without.", "The ground state's values with spin–orbit coupling are our DFT code's without it, plus the changes that VASP finds in r²SCAN, since our DFT code can't add it with our PAW files that hold 4f electrons in the core."], "caution": "The crystal's structure or ground state is in some doubt; see the notes after the results.", "values": {"electron_mass_mₑ": 0.24, "electron_masses_by_direction_mₑ": {"in the ab plane": 0.19, "along c": 0.48}, "electron_density_of_states_mass_mₑ": 0.25, "effective_density_of_conduction_states_at_300_K_per_cm3": 3.2e+18, "conduction_bottom_at": "Γ", "distance_to_the_next_conduction_band_eV": 1.72, "hole_mass_mₑ": 0.76, "hole_masses_by_direction_mₑ": {"in the ab plane": 0.51, "along c": "over 50"}, "hole_density_of_states_mass_mₑ": 3.3, "effective_density_of_valence_states_at_300_K_per_cm3": 1.5e+20, "valence_top_at": "X", "distance_to_the_next_valence_band_eV": 0.2}, "structure": {"cell": {"a": 3.907, "c": 9.677}, "sites": [["Dy", "1a", 0, 0, 0], ["Bi", "2h", 0.5, 0.5, 0.2543], ["O", "4i", 0, 0.5, 0.1414], ["I", "1b", 0, 0, 0.5]], "relaxed_in": "r²SCAN", "starting_structure": "a measured one from the Crystallography Open Database"}, "ground_state": {"method": "r²SCAN", "program": "our DFT code", "energy_above_hull_meV_per_atom": 0, "magnetic_order_without_4f_moments": "none"}, "notes_on_the_results": {"notes": ["Holes, whose edge lies at X: 0.51 mₑ in the ab plane and over 200 along c, with a harmonic mean of 0.76. Their density-of-states mass, with all bands and valleys, is 3.29 mₑ. At the edge's own wavevector, the next band lies 0.64 eV lower. Among the states within 0.1 eV of the edge, that vertical distance falls to about 0.20 eV.", "The remaining notes are on the crystal's structure and ground state.", "The ground state's band edges weren't searched for again with spin–orbit coupling, so its gap with that may be too wide."]}, "run_times": {"this_property": ["Our DFT code, r²SCAN single point with band energies, 2 runs (8 atoms, 64 k-points): 10 s (bands at 50 k-points) and 11 s (bands at 188 k-points) on 4 vCPUs (AMD EPYC).", "Our DFT code, r²SCAN single point with band energies, 4 runs (8 atoms, 64 k-points): from 6 s (bands at 255 k-points) to 8 s (bands at 320 k-points) on 16 vCPUs (AMD EPYC), summing to 27 s.", "BoltzTraP2, band interpolation and Boltzmann transport (8 atoms, 3 bands, 705 irreducible k-points): 25 s on 4 vCPUs (AMD EPYC).", "Together these used 10 vCPU-minutes."]}}